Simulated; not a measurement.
{"formula": "Ni3Ir", "space_group": "Pm-3m", "property": "Bader charges", "method": {"name": "r²SCAN, with Bader's analysis of the density", "program": "our DFT code", "known_error": "In our tests on over 100 crystals, our DFT code's and VASP's mean charges of an element differed by 0.01 e in the median, and by about 0.3 e at most, in perchlorates, where our DFT code's match a calculation with all the electrons."}, "notes": ["A Bader charge is not an oxidation state: in a salt it's usually smaller, and in an alloy it also counts how the atoms share the space.", "Our own script averages the atoms' charges, and gives any maximum of the density on a bond between two like atoms of a non-metal or metalloid to those atoms.", "Electrons between the atoms, as in an electride, count as an atom's unless the density has a maximum there.", "The values leave out spin–orbit coupling.", "The remaining notes are on the crystal's structure and ground state.", "r²SCAN can give a metal moments that are too large, or that the real one lacks, and can choose the wrong order."], "structure": {"cell": {"a": 3.598}, "sites": [["Ni", "3c", 0, 0.5, 0.5], ["Ir", "1a", 0, 0, 0]], "relaxed_in": "r²SCAN", "starting_structure": "a calculated one from the Alexandria database"}, "values": {"mean_charges_e": {"Ni": 0.19, "Ir": -0.56}, "mean_basin_volumes_Å3": {"Ni": 10.1, "Ir": 16.2}}, "ground_state": {"method": "r²SCAN", "program": "our DFT code", "energy_above_hull_meV_per_atom": 51, "magnetic_order": "ferromagnetic"}, "repeats": [{"of": "Bader's analysis", "report": ["The program critic2 divided VASP's r²SCAN density of our DFT code's structure among the atoms by Bader's method.", "Bader charges, in e, as each element's mean: Ni +0.19 and Ir −0.57."]}], "notes_on_the_results": {"notes": ["The remaining notes are on the crystal's structure and ground state.", "Another structure of this formula, one from Alexandria in space group Pnma, lies 36 meV per atom below the crystal."]}, "run_times": {"this_property": ["Our DFT code, r²SCAN single point with Bader charges (4 atoms, 4,394 k-points, spin-polarised): 46 s on 4 vCPUs (Intel Xeon)."]}}